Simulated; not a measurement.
{"material": "amorphous Ta₅₀La₃₀Nb₁₁Ti₉ oxide", "nominal_atomic_percent": {"La": 9.51, "Nb": 3.49, "O": 68.3, "Ta": 15.85, "Ti": 2.85}, "how_its_cells_were_made": "The learned potential PET-MAD-S 1.6 cooled 6 melts of about 99 atoms (starting temperature 4000 to 4400 K) at 88 to 96 K/ps, with its pressure corrected to DFT's, to 45% of their starting temperature, and then to 300 K in a few ps. VASP, in r²SCAN+rVV10 without spin, then relaxed each glass's atoms and volume at 0 K. Springs kept the hot anions from pairing. So fast a quench leaves more disorder than a real glass has, and the composition may really crystallise or unmix.", "cell": "Number 2 of 6. One cell's values scatter about the glass's.", "atoms_in_the_cell": {"La": 10, "Nb": 4, "O": 71, "Ta": 16, "Ti": 3}, "structure": {"method": "A learned potential's quench, last relaxed in r²SCAN+rVV10 by our DFT code.", "cubic_cell_side_angstrom": 11.367, "positions_angstrom": {"La": [[8.76, 0.51, 4.61], [11.28, 3.34, 10.95], [6.8, 1.26, 0.08], [1.44, 8.49, 1.21], [6.92, 5.09, 6.49], [7.06, 6.1, 0.51], [3.32, 5.42, 5.64], [5.3, 2.36, 4.35], [10.55, 3.5, 6.55], [2.77, 1.63, 7.37]], "Nb": [[3.26, 5.7, 0.1], [0.83, 5.02, 2.77], [1.26, 8.13, 4.7], [9.31, 7.16, 4.92]], "O": [[1.92, 3.4, 2.43], [7.74, 4.55, 2.36], [6.89, 5.73, 8.99], [5.28, 4.5, 4.96], [9.16, 4.82, 7.8], [1.76, 10.03, 5.23], [9.48, 2.72, 9.48], [6.78, 8.87, 7.96], [2.37, 3.94, 10.72], [2.53, 0.13, 9.25], [4.55, 2.01, 10.92], [7.27, 2.25, 5.57], [4.18, 1.71, 2.22], [3.46, 10.54, 7.06], [10.64, 10.51, 5.59], [0.31, 5.4, 9.67], [9.52, 2.73, 4.19], [9.03, 8.8, 6.28], [6.04, 7.93, 10.21], [9.08, 10.07, 8.82], [10.56, 0.22, 3.03], [9.0, 7.93, 3.43], [1.12, 9.05, 7.54], [6.97, 3.2, 8.11], [0.53, 9.17, 3.31], [7.02, 10.2, 11.18], [1.62, 9.46, 10.27], [5.07, 5.57, 10.68], [0.05, 10.6, 0.65], [2.94, 7.9, 5.6], [0.63, 1.44, 5.3], [1.45, 5.74, 1.13], [5.3, 8.82, 5.57], [11.13, 7.62, 5.67], [3.43, 7.41, 0.64], [9.23, 5.27, 10.67], [7.34, 9.84, 4.08], [6.61, 7.99, 1.83], [1.74, 1.69, 0.43], [5.11, 1.48, 6.97], [11.11, 7.57, 11.35], [10.42, 7.83, 8.43], [1.33, 5.51, 7.02], [4.39, 0.03, 4.47], [10.67, 3.96, 1.88], [7.26, 11.03, 6.41], [3.06, 6.14, 9.47], [0.91, 3.06, 8.3], [3.09, 2.73, 5.13], [7.23, 3.56, 10.95], [3.33, 9.38, 3.29], [1.99, 0.6, 3.3], [8.98, 9.54, 1.45], [8.0, 0.43, 2.17], [8.59, 7.76, 10.47], [9.17, 1.45, 7.27], [4.94, 6.24, 7.28], [10.55, 5.92, 3.37], [0.76, 4.04, 4.54], [5.51, 10.72, 1.93], [9.17, 0.63, 11.12], [11.06, 11.18, 8.08], [7.47, 0.73, 9.09], [8.95, 5.17, 5.05], [3.39, 3.9, 7.73], [4.07, 4.45, 1.33], [2.79, 10.72, 0.89], [7.42, 7.22, 5.54], [1.77, 6.55, 3.68], [11.36, 1.09, 10.07], [3.93, 8.4, 8.76]], "Ta": [[7.52, 9.11, 9.79], [9.59, 0.74, 9.07], [3.72, 11.07, 2.49], [3.38, 2.72, 0.73], [7.08, 9.11, 6.12], [10.56, 9.5, 7.38], [1.9, 4.71, 8.56], [1.36, 0.03, 10.9], [9.3, 4.31, 3.26], [6.92, 1.43, 7.32], [2.56, 9.6, 8.59], [8.09, 4.18, 9.38], [5.02, 6.73, 9.09], [10.33, 6.77, 9.97], [3.74, 9.8, 5.3], [7.18, 9.68, 2.19]], "Ti": [[1.69, 2.39, 4.08], [0.49, 11.1, 4.28], [9.68, 11.15, 1.36]]}}, "density": {"method": "The volume that VASP's r²SCAN+rVV10 gave after the learned potential's quench.", "known_error": "It was 4% from the measured density (root mean square) in 45 oxide glasses and dense films.", "g_per_cm3": 6.71}, "thermal_conductivity": {"method": "Calculated by the harmonic theory of Allen and Feldman, in r²SCAN+rVV10 without spin, by our plane-wave PAW DFT code. That relaxed the cell's atoms again at its volume, to 0.003 eV/Å, and found its force constants by perturbation theory, at 500 eV and Γ. They were interpolated to 4×4×4 wavevectors, with the long-ranged forces of the Born charges. A mode's diffusivity sums its couplings to the others by the heat flux, and we gave that sum's delta function a Gaussian's standard deviation of 1 meV, which is four spacings of the lower half of the modes. The modes have Bose–Einstein statistics, and the structure is frozen at every temperature. Anharmonicity, the long free paths of sound waves, any electrons' heat and a film's interfaces are left out.", "known_error": "It usually reads low, and it failed its check on films. For about 55 bulk oxide glasses at room temperature, it gave a median 0.8 of the measured value, and 0.65 to 1.1 for eight in ten. About a quarter of those were measured as diffusivities, which we multiplied by our own heat capacities. For 19 oxide and nitride films the median was 0.8 too, but that range was 0.5 to 1.6, and it predicted the changes between one laboratory's films no better than assuming none. In–Zn and In–Ga–Zn oxides read 0.45 to 0.75, and no oxide of Hf or Zr could be checked. Other temperatures are nearly unchecked, and the cold values can be much lower still, as Si₃N₄'s was at 100 K.", "at_300_k_w_per_m_k": 0.722, "along_x_y_and_z_at_300_k_w_per_m_k": [0.74, 0.748, 0.679], "by_temperature_w_per_m_k": {"100 K": 0.368, "150 K": 0.501, "200 K": 0.6, "250 K": 0.671, "300 K": 0.722, "400 K": 0.787, "500 K": 0.824, "600 K": 0.846}}, "dielectric_response": {"method": "Perturbation theory in r²SCAN+rVV10 by our DFT code, on a shifted 2×2×2 mesh, with the ions' part from the harmonic modes at Γ. One soft mode can dominate that part in a cell.", "known_error": "These weren't themselves checked against measurements. In 356 oxide cells both constants were a median 2% above those of a method in VASP, whose static constant erred by about 25% against measured oxides. That one was 1.6 to 1.8 times too high for five of nine films with much La or Zr, and only 0.4 to 0.6 of the four highest measured constants, those of Nb₂O₅, SrTa₂O₆, LaLuO₃ and a bismuth borate.", "electronic_dielectric_constant": 4.36, "static_dielectric_constant": 22.5, "mean_born_charges_e": {"La": 4.36, "Nb": 5.46, "O": -2.49, "Ta": 6.07, "Ti": 4.81}}, "run_times": ["r²SCAN+rVV10 relaxation, perturbation theory with a field and Allen–Feldman sums in our DFT code (104 atoms): 756 s on 16 vCPUs (AMD EPYC)."]}